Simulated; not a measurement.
{"formula": "Ni3Pt5", "space_group": "P4/mmm", "property": "surface energy and work function", "of": {"face": "(1 0 0)", "termination": "half a plane of Ni2Pt2, with NiPt3 at 1.37 Å beneath it as cut"}, "method": {"name": "r²SCAN on a slab", "program": "dft", "known_error": "In our r²SCAN tests on four faces of Fe and Ni, work functions were 0.25 to 1.0 eV too low, and Fe's mean surface energy matched measurement; other magnets' are untested."}, "notes": ["The slab was started in the crystal's magnetic order, and no other was tried at the face.", "The surface stress is rough: in our test on one face of a metal, it went from 0.8 to 1.9 N/m with the mesh and the thickness.", "The moments are sizes, for each element's outermost atoms, however deep those lie. Each is within a sphere whose radius is about 0.4 of its atom's shortest bond, so a change in that bond at the face changes the value by that alone.", "The cut leaves half of one plane on each side, and a face that ends in a whole plane can have very different values.", "The cut breaks 29.9 Ni–Pt (2.60 to 2.62 Å), 22.5 Pt–Pt (2.73 to 2.84 Å) and 7.5 Ni–Ni (2.73 Å) bonds per nm², for the two new faces together.", "The slab is bare and stoichiometric. A learned potential (PET-OMat) chose its cut and starting positions, from which r²SCAN relaxed it. A reconstruction may have been missed, and no other thickness was tried.", "The values leave out spin–orbit coupling.", "The remaining notes are on the crystal's structure and ground state.", "r²SCAN can give a metal moments that are too large, or that the real one lacks, and can choose the wrong order."], "caution": "Some of these results are doubtful; see the notes after them.", "structure": {"cell": {"a": 2.731, "c": 14.679}, "sites": [["Ni", "1a", 0, 0, 0], ["Ni", "2h", 0.5, 0.5, 0.3791], ["Pt", "1b", 0, 0, 0.5], ["Pt", "2g", 0, 0, 0.2606], ["Pt", "2h", 0.5, 0.5, 0.1187]], "relaxed_in": "r²SCAN", "starting_structure": "a calculated one from the Alexandria database", "slab": {"atoms": 32, "thickness_A": 10.9, "surface_cell": {"a": 2.73, "b": 14.68, "gamma": 90.0}}}, "values": {"surface_energy_J_per_m2": 2.18, "work_function_eV": 5.09, "tensile_surface_stress_averaged_over_directions_N_per_m": 3.6, "outer_atoms_move_out_from_slab_middle_A": {"Ni": -0.26, "Pt": -0.45}, "moment_within_spheres_of_topmost_atoms_μB": {"Ni": 1.12, "Pt": 0.15}, "their_moment_within_spheres_in_the_crystal_μB": {"Ni": 1.02, "Pt": 0.34}}, "ground_state": {"method": "r²SCAN", "program": "dft", "energy_above_hull_meV_per_atom": 1, "magnetic_order": "ferromagnetic"}, "notes_on_the_results": {"notes": ["Relaxing forms new Pt–Pt bonds of 2.69 Å in place of severed ones.", "It moves Pt atoms by up to 1.0 Å, so the values are of a face that has rearranged, and may no longer end as it was cut.", "Another cut of this face gives 2.18 J/m², as the mean of its two sides."]}, "run_times": {"this_property": ["The learned potential PET-OMat, first guess at the structure, which DFT may not use (8 atoms): 8 s on 4 vCPUs (AMD EPYC).", "The learned potential PET-OMat, screening and relaxations of candidate slabs, 3 runs (at most 96 atoms): from 22 s (1 face) to 2.6 min (15 faces) on 16 vCPUs (AMD EPYC), summing to 3.6 min.", "r²SCAN relaxation in a fixed cell, 4 runs (spin-polarised, cell with vacuum): from 17 s (8 atoms, 196 k-points, 4 steps) to 3.1 min (40 atoms, 28 k-points, 5 steps) on 16 vCPUs (AMD EPYC), summing to 8.6 min.", "r²SCAN single point, 6 runs (spin-polarised): from 23 s (8 atoms, 2,000 k-points) to 4.6 min (32 atoms, 80 k-points, cell with vacuum) on 16 vCPUs (AMD EPYC), summing to 11 min.", "r²SCAN single point (8 atoms, 400 k-points, spin-polarised, cell with vacuum): 51 s on 4 vCPUs (AMD EPYC).", "Together these used 6.2 vCPU-hours.", "These runs were for 4 cuts of its faces together."]}}